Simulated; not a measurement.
{"step": "Mo(N(CH3)2)3* → Mo(N(CH3)2)2* + N(CH3)2*", "face": "hexagonal MoSi₂(10-11)", "about": "Part of a network of reactions for the thermal atomic layer deposition of MoSi2 on itself. The slab was cut from the crystal at rev-vdW-DF2's lattice (a = 4.612, c = 6.600 Å), and is 6.8 Å thick, with its lowest 45% of atoms held and Si outermost. In rev-vdW-DF2 it had the lowest surface energy, by only 0.7%, of 24 endings of 6 low-index faces that aren't polar, each in its smallest cell, at chemical potentials midway between those of the film's equilibria with its two neighbouring solids. In rev-vdW-DF2's tests of this slab with Cl, CO and an adatom, a finer k-mesh than the energies' moved an energy of adsorption by up to 0.02 eV (1.5%), a wider cell (where the site was the same) by 0.02 eV (1.3%), and more held layers by 0.03 eV (2.0%), where the percentages are of those energies' mean size. The solid MoSi2 of a cycle's reactions is the usual form, against which this one's static energy is +0.028 eV an atom in rev-vdW-DF2. The film is taken to be this form of the crystal, though it may grow in another, or be amorphous.", "method": "Plane-wave PAW DFT in our DFT code. rev-vdW-DF2 made the structures and vibrations, from starts that learned potentials proposed, and r²SCAN+rVV10, optB88-vdW and RPBE are single points on those structures. optB88-vdW is close kin to rev-vdW-DF2, so their agreement shows little, and RPBE has no dispersion, so it binds large fragments too weakly. A star marks what is adsorbed. Each fragment is alone in its cell on a clean face, where a film that grows is crowded and rough. Energies are electronic, with no zero-point energy unless they say so. The slab is Mo30Si70, with its lowest 45 atoms held, in a cell of 1.78 nm² by 25 Å, with a dipole correction. Its k-mesh is 2×2 shifted for structures and 2×2 shifted for energies, which are extrapolated from a Gaussian smearing of 0.2 eV. Each energy had a search for lower electronic states. rev-vdW-DF2's also tested for a magnet, and the other methods have spin only where it found one. Wavenumbers are with the slab held still, so by the reduced mass the stretch of a bond to one of its atoms is too low, by up to about half where that atom is much the lighter. Reactants and products are each at their lowest found, and apart, from runs that aren't among those timed here. Atoms count as bonded within 1.22 times the sum of their covalent radii plus 0.1 Å, and hollows of different stacking aren't told apart.", "search": "The learned potential PET-MAD began 18 scans and 40 guesses with the bonds half made, and refined the lowest, which it also tried at 24 other places. Another learned potential climbed from 32 copies of the lowest tops. DFT tried 3 of the lowest paths, and a lower one may exist. Moves between sites and conformers are taken to be faster than the step. One calculator jumped between all these structures, which is the likely cause of any warning on its trajectory's energy.", "known_errors": ["Against 15 barriers of small molecules on Ru, Rh, Ir and NiAl, derived from measurements (three are those of functionals that match molecular beams, one of them RPBE), the mean absolute error was 0.41 eV (46% of the mean size) in rev-vdW-DF2, 0.50 (55%) in r²SCAN+rVV10, 0.35 (39%) in optB88-vdW and 0.16 (18%) in RPBE. On average rev-vdW-DF2 put the 7 from the gas 0.56 eV (77%) too low, the 5 splittings on the surface 0.29 eV (31%) too low and the 3 recombinations 0.28 eV (22%) too high. In rev-vdW-DF2, 29 differences between them of over 0.2 eV (0.87 on average) were 58% off, and 86% had the right sign. So rev-vdW-DF2 missed our pass mark (0.2 eV and 25%, with differences under 50% off and 85% right in sign). RPBE met it. Trends between faces are barely tested. No measured case had a halogen, a precursor or a large ligand, or was on Mo or a silicide.", "In all 26 whole reactions that were checked against tabulated enthalpies (of metal halides, carbonyls and RuO₄), all four methods put the way from the gaseous precursor to the film too far uphill, by a mean 1.6 to 1.9 eV a molecule (47% to 57% of the mean size). Their spread doesn't show this error, and how it's shared among the steps is unknown.", "A random 162 steps were searched again on PET-MAD alone, about three times as hard and from another seed. In rev-vdW-DF2 its top was over 0.1 eV lower (about 14% of a typical barrier) in 24, and that much higher in 11. Only 10 of the lower ones were converged saddles that lead to the products, and those were at most 0.5 eV lower.", "As a test of the program alone, VASP made r²SCAN+rVV10 single points on the same structures for 1099 steps of smaller fragments without spin. Its barriers differed from our DFT code's by a mean 0.004 eV (0.6% of their mean size), and by at most 0.03."], "outcome": "The top is a saddle that was converged on DFT's forces, with a negative curvature along its mode. DFT relaxations from its two sides gave the structures before and after it. Those could stop at 0.05 eV/Å, so either may be a shelf and no true minimum.", "top_above_the_reactants_eV": {"rev-vdW-DF2": 0.07, "r²SCAN+rVV10": 0.12, "optB88-vdW": 0.06, "RPBE": -0.07, "range": "0.19 eV, of values near zero (0.06 eV without RPBE)"}, "reaction_energy_eV": {"rev-vdW-DF2": -1.12, "r²SCAN+rVV10": -0.97, "optB88-vdW": -1.09, "RPBE": -1.15, "range": "0.18 eV, 17% of their mean size (0.15 eV without RPBE)", "signs": "agree"}, "rates": {"about": "By transition-state theory, at kT/h over the highest in free energy of the top and the two sides, with no tunnelling, diffusion or count of equivalent paths. Where two fragments meet, a constant is per site, and is to be multiplied by both coverages. The adsorbate's atoms vibrate harmonically on a rigid slab, with imaginary modes and those under 50 cm⁻¹ raised to that, which understates the entropy of what is loosely bound.", "°C": [200, 300, 400], "forward": {"rev-vdW-DF2_zero_point_change_to_the_top_eV": -0.01, "rev-vdW-DF2_prefactor_over_the_top_at_300_°C_per_s": "3.6e+12", "log10_rate_constant_per_s": {"rev-vdW-DF2": [11.9, 12.0, 12.1], "r²SCAN+rVV10": [11.4, 11.6, 11.8], "optB88-vdW": [12.0, 12.1, 12.2], "RPBE": [13.0, 13.1, 13.1], "range": [1.6, 1.5, 1.3], "range_without_RPBE": [0.6, 0.5, 0.4]}}, "backward": {"rev-vdW-DF2_zero_point_change_to_the_top_eV": 0.0, "rev-vdW-DF2_prefactor_over_the_top_at_300_°C_per_s": "1.2e+12", "log10_rate_constant_per_s": {"rev-vdW-DF2": [-0.6, 1.6, 3.1], "r²SCAN+rVV10": [0.5, 2.5, 3.9], "optB88-vdW": [-0.2, 2.0, 3.5], "RPBE": [0.2, 2.4, 4.0], "range": [1.1, 0.9, 0.9], "range_without_RPBE": [1.1, 0.9, 0.8]}}}, "in_rev-vdW-DF2": {"apart": {"Mo(N(CH3)2)3*": "Mo to 1 Mo and 4 Si; N to 1 Si (×2)", "Mo(N(CH3)2)2*": "Mo to 2 Mo and 3 Si; N to 1 Si", "N(CH3)2*": "N to 2 Si"}, "along_the_path": {"before": {"eV_against_the_top_on_the_structures_mesh": -0.02, "parting_Mo1–N24_Å": 2.46, "bonded": "Mo to 1 Mo and 4 Si; N to 1 Si (×2)"}, "top": {"eV_against_the_top_on_the_structures_mesh": 0.0, "parting_Mo1–N24_Å": 2.87, "bonded": "Mo to 1 Mo and 4 Si; N to 1 Si (×2)"}, "after": {"eV_against_the_top_on_the_structures_mesh": -0.18, "parting_Mo1–N24_Å": 3.52, "bonded": "Mo to 1 Mo and 4 Si; N to 1 Si (×2)"}}, "at_the_top": {"bonds_to_the_slab_Å": {"Mo1–Si(s)": [2.4, 2.58, 2.58, 2.62], "Mo1–Mo(s)": [2.94], "N6–Si(s)": [1.83], "N24–Si(s)": [1.79]}, "own_bonds_Å": {"Mo1–N6": 2.27, "C2–N6": 1.47, "N6–C7": 1.48, "Mo1–N15": 2.0, "C11–N15": 1.46, "N15–C16": 1.46, "C20–N24": 1.47, "N24–C25": 1.47}, "bader_charge_e": -0.9, "bader_charges_e": {"Mo1": 0.81, "C2": 0.29, "N6": -1.35, "C7": 0.3, "C11": 0.32, "N15": -1.04, "C16": 0.33, "C20": 0.32, "N24": -1.38, "C25": 0.32}, "work_function_eV": {"clean": 5.08, "with_it": 3.93}, "d_band_centre_of_the_bonded_atoms_when_clean_eV": -0.27, "largest_move_of_a_slab_atom_Å": 0.44, "wavenumbers_cm-1": "42 60 78 89 92 124 137 151 158 172 178 195 204 233 251 254 255 266 270 280 284 296 305 321 323 378 419 512 531 539 903 912 933 1013 1016 1026 1047 1070 1072 1097 1111 1113 1123 1126 1129 1209 1211 1214 1374 1383 1385 1399 1402 1407 1410 1414 1417 1421 1423 1429 1433 1437 1440 1447 1450 1457 2859 2864 2883 2888 2892 2900 2905 2916 2931 2947 2954 2976 2982 2984 3010 3021 3023 3053", "structure_Å": "Mo1 0.00 0.00 1.02; C2 2.60 0.85 2.50; H3 2.37 1.79 1.98; H4 2.07 0.84 3.48; H5 3.68 0.80 2.70; N6 2.14 -0.30 1.71; C7 2.44 -1.56 2.44; H8 3.53 -1.64 2.60; H9 1.93 -1.55 3.41; H10 2.10 -2.43 1.86; C11 -0.80 -2.31 2.95; H12 -1.84 -2.60 3.20; H13 -0.17 -2.57 3.83; H14 -0.47 -2.92 2.10; N15 -0.73 -0.89 2.65; C16 -0.99 -0.14 3.87; H17 -0.29 -0.45 4.68; H18 -0.86 0.94 3.71; H19 -2.02 -0.32 4.24; C20 -2.92 2.05 2.31; H21 -2.87 1.95 3.41; H22 -3.34 1.11 1.91; H23 -3.61 2.88 2.06; N24 -1.57 2.28 1.78; C25 -0.88 3.31 2.56; H26 -1.37 4.30 2.47; H27 -0.89 3.03 3.63; H28 0.16 3.41 2.24; Mo(s) -1.22 0.18 -1.64; Si(s) 1.06 1.51 -0.85; Si(s) 0.28 -1.87 -0.46; Si(s) 2.27 -0.45 -0.11; Si(s) -1.22 2.05 0.04"}}, "notes": ["Whatever has over nine atoms other than H is in a wider cell than the rest. Each energy is taken against its own cell's clean slab.", "In RPBE the top lies below the reactants or the products, so the barrier is only the rise to the higher of those."], "doubts": ["Some of these results are doubtful; see the notes after them."], "notes_on_the_results": {"doubts": ["On a rigid slab the saddle has no imaginary mode, so its lowest one is left out of the rates."]}, "run_times": ["a search for a fragment's poses with the learned potential PET-MAD (128 atoms): 1,342 s on 16 vCPUs (AMD EPYC).", "a search for a step's saddles with the learned potential PET-MAD (128 atoms): 2,577 s on 16 vCPUs (Intel Xeon).", "rev-vdW-DF2 search for a saddle and its ends in our DFT code, with the learned potential PET-MAD choosing the steps, 2 runs (128 atoms): 1,313 to 2,072 s each on 16 vCPUs (AMD EPYC, Intel Xeon).", "rev-vdW-DF2 relaxation of a slab in our DFT code (100 atoms): 159 s on 16 vCPUs (Intel Xeon).", "rev-vdW-DF2 single point on a slab in our DFT code, with a search for lower electronic states, 3 runs (100 to 128 atoms): 22 to 336 s each on 16 vCPUs (AMD EPYC).", "r²SCAN+rVV10 single point on a slab in our DFT code, with a search for lower electronic states, 2 runs (100 to 128 atoms): 117 to 451 s each on 16 vCPUs (AMD EPYC, Intel Xeon).", "optB88-vdW single point on a slab in our DFT code, with a search for lower electronic states, 2 runs (100 to 128 atoms): 34 to 47 s each on 16 vCPUs (AMD EPYC).", "RPBE single point on a slab in our DFT code, with a search for lower electronic states, 2 runs (100 to 128 atoms): 27 to 31 s each on 16 vCPUs (AMD EPYC).", "searches for saddles and their ends with a learned potential, and not DFT (128 atoms): 36 s on one shared H100.", "rev-vdW-DF2 force constants of an adsorbate by finite differences in our DFT code, 5 runs (128 atoms): 1,045 to 1,590 s each on 16 vCPUs (AMD EPYC)."]}